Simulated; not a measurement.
{"formula": "K2BeO2", "space_group": "P2_1/c", "property": "phonon spectrum", "method": {"name": "harmonic phonons by finite displacements in r²SCAN", "program": "The DFT code for the forces and phonopy 4.13 for the interpolation, with our own scripts for the force constants and sums", "known_error": "In our tests of r²SCAN on insulators without moments, the highest optical frequency at Γ, without any longitudinal shift, was typically 1.3% from the measured one (91 crystals) and the entropy at 298 K 1.2% (62), with nine in ten within about 6 and 4%, but one soft polar mode was 30% too low."}, "notes": ["The force constants are from frozen waves at 8 distinct wavevectors, on a superlattice that is at least 11 Å across.", "The LO–TO splitting is from Born charges and ε∞ found by perturbation theory with r²SCAN.", "The sums over the modes are given whether or not the crystal survives to each temperature, and leave out anharmonicity and thermal expansion.", "An instability between the calculated wavevectors could be missed, as could a weak one to a uniform strain.", "The Debye temperature is that of a Debye spectrum with the same mean frequency, and can lie far from the usual one, which rests on the sound waves.", "The dispersion's lines are in the reciprocal axes of the conventional cell, and run from Γ up to the wave that doubles the primitive cell. A point with * is interpolated, which is least sure for the lowest branches, and can make a real mode imaginary. At ζ = 0 the longitudinal modes have their shift for that direction.", "Wavevectors q are in the reciprocal axes of the conventional cell.", "The remaining notes are on the crystal's structure and ground state.", "The gap in r²SCAN is typically 20 to 30% too narrow, by our tests."], "caution": "The crystal's structure or ground state is in some doubt; see the notes after the results.", "values": {"has_imaginary_modes": false, "highest_frequency_cm-1": 1184, "optical_frequencies_at_gamma_cm-1": [61, 72, 82, 87, 90, 95, 101, 106, 111, 116, 131, 132, 141, 145, 146, 146, 147, 151, 155, 156, 164, 168, 169, 171, 172, 177, 178, 183, 188, 192, 193, 195, 207, 226, 236, 318, 319, 450, 457, 461, 473, 562, 563, 630, 636, 649, 654, 670, 671, 715, 716, 887, 899, 1040, 1046, 1169, 1182], "frequencies_at_zone_boundary_cm-1": {"q = (0, 1/2, 0)": [35, 35, 72, 72, 81, 81, 98, 98, 101, 101, 110, 110, 112, 112, 120, 120, 140, 140, 143, 143, 150, 150, 162, 162, 166, 166, 172, 172, 177, 177, 193, 193, 203, 203, 218, 218, 248, 248, 320, 320, 460, 460, 462, 462, 563, 563, 638, 638, 656, 656, 671, 671, 718, 718, 906, 906, 1052, 1052, 1174, 1174], "q = (0, 0, 1/2)": [40, 40, 56, 56, 86, 86, 89, 89, 100, 100, 102, 102, 126, 126, 131, 131, 143, 143, 145, 145, 151, 151, 165, 165, 167, 167, 170, 170, 184, 184, 187, 187, 195, 195, 203, 203, 272, 272, 318, 318, 455, 455, 465, 465, 562, 562, 633, 633, 657, 657, 671, 671, 715, 715, 905, 905, 1044, 1044, 1175, 1175], "q = (0, 1/2, 1/2)": [51, 51, 68, 68, 80, 80, 90, 90, 101, 101, 101, 101, 116, 116, 121, 121, 137, 137, 139, 139, 155, 155, 161, 161, 168, 168, 169, 169, 188, 188, 192, 192, 204, 204, 229, 229, 233, 233, 320, 320, 459, 459, 464, 464, 563, 563, 638, 638, 654, 654, 671, 671, 718, 718, 903, 903, 1049, 1049, 1174, 1174], "q = (1/2, 0, 1/2)": [53, 53, 60, 60, 70, 70, 99, 99, 110, 110, 121, 121, 124, 124, 131, 131, 138, 138, 140, 140, 148, 148, 161, 161, 169, 169, 182, 182, 185, 185, 191, 191, 199, 199, 208, 208, 221, 221, 326, 326, 455, 455, 469, 469, 563, 563, 632, 632, 652, 652, 671, 671, 716, 716, 894, 894, 1085, 1085, 1181, 1181], "q = (1/2, 0, 0)": [54, 60, 69, 72, 86, 90, 92, 102, 102, 103, 112, 113, 119, 124, 126, 127, 137, 138, 140, 146, 148, 155, 162, 165, 169, 173, 174, 180, 182, 184, 188, 189, 190, 202, 212, 220, 226, 229, 321, 330, 450, 460, 465, 472, 564, 565, 630, 632, 650, 656, 671, 671, 715, 717, 878, 909, 1072, 1082, 1170, 1183], "q = (1/2, 1/2, 1/2)": [65, 65, 71, 71, 83, 83, 94, 94, 100, 100, 112, 112, 113, 113, 120, 120, 125, 125, 146, 146, 152, 152, 156, 156, 166, 166, 173, 173, 182, 182, 188, 188, 198, 198, 224, 224, 233, 233, 335, 335, 450, 450, 474, 474, 564, 564, 636, 636, 654, 654, 671, 671, 718, 718, 900, 900, 1055, 1055, 1182, 1182], "q = (1/2, 1/2, 0)": [66, 66, 74, 74, 80, 80, 89, 89, 90, 90, 107, 107, 120, 120, 131, 131, 132, 132, 146, 146, 152, 152, 157, 157, 159, 159, 169, 169, 178, 178, 193, 193, 204, 204, 218, 218, 233, 233, 335, 335, 452, 452, 472, 472, 564, 564, 637, 637, 654, 654, 671, 671, 718, 718, 900, 900, 1053, 1053, 1181, 1181]}, "dispersion_cm-1": {"(ζ, 0, 0)": {"ζ = 0": [0, 0, 0, 61, 72, 82, 87, 90, 95, 101, 106, 111, 117, 131, 132, 141, 145, 146, 146, 147, 151, 155, 159, 164, 168, 171, 172, 177, 178, 183, 188, 192, 192, 193, 207, 226, 236, 276, 318, 319, 450, 457, 461, 473, 562, 563, 631, 636, 650, 654, 670, 671, 715, 716, 899, 913, 1046, 1077, 1169, 1182], "ζ = 1/4*": [35, 43, 60, 63, 84, 85, 87, 89, 97, 108, 110, 111, 121, 126, 132, 137, 142, 142, 143, 149, 152, 155, 157, 163, 167, 169, 174, 176, 179, 185, 187, 190, 192, 200, 200, 212, 242, 258, 320, 325, 456, 457, 462, 469, 563, 563, 630, 634, 650, 655, 671, 671, 715, 716, 889, 911, 1061, 1075, 1169, 1183], "ζ = 1/2": [54, 60, 69, 72, 86, 90, 92, 102, 102, 103, 112, 113, 119, 124, 126, 127, 137, 138, 140, 146, 148, 155, 162, 165, 169, 173, 174, 180, 182, 184, 188, 189, 190, 202, 212, 220, 226, 229, 321, 330, 450, 460, 465, 472, 564, 565, 630, 632, 650, 656, 671, 671, 715, 717, 878, 909, 1072, 1082, 1170, 1183]}, "(0, ζ, 0)": {"ζ = 0": [0, 0, 0, 61, 72, 82, 87, 90, 95, 101, 108, 111, 116, 131, 132, 141, 145, 146, 147, 147, 151, 155, 156, 164, 168, 169, 171, 174, 177, 183, 189, 192, 193, 195, 201, 226, 236, 280, 318, 319, 450, 457, 461, 473, 562, 563, 630, 638, 649, 663, 670, 671, 715, 716, 887, 924, 1040, 1069, 1169, 1182], "ζ = 1/4*": [26, 43, 48, 60, 75, 82, 87, 92, 99, 100, 104, 109, 118, 120, 128, 129, 135, 144, 146, 151, 152, 152, 156, 166, 166, 173, 174, 174, 179, 182, 186, 188, 201, 202, 211, 221, 231, 270, 319, 320, 455, 459, 461, 468, 562, 563, 634, 638, 651, 660, 671, 671, 716, 717, 893, 918, 1043, 1063, 1171, 1179], "ζ = 1/2": [35, 35, 72, 72, 81, 81, 98, 98, 101, 101, 110, 110, 112, 112, 120, 120, 140, 140, 143, 143, 150, 150, 162, 162, 166, 166, 172, 172, 177, 177, 193, 193, 203, 203, 218, 218, 248, 248, 320, 320, 460, 460, 462, 462, 563, 563, 638, 638, 656, 656, 671, 671, 718, 718, 906, 906, 1052, 1052, 1174, 1174]}, "(0, 0, ζ)": {"ζ = 0": [0, 0, 0, 61, 72, 82, 87, 90, 95, 101, 106, 111, 119, 131, 132, 141, 145, 146, 146, 147, 151, 155, 162, 164, 168, 171, 172, 177, 178, 178, 186, 192, 192, 193, 207, 226, 236, 289, 318, 319, 450, 457, 461, 473, 562, 563, 630, 636, 654, 660, 670, 671, 715, 716, 899, 912, 1044, 1046, 1169, 1182], "ζ = 1/4*": [21, 31, 50, 56, 70, 82, 86, 90, 95, 101, 109, 113, 115, 129, 135, 137, 144, 145, 145, 150, 150, 154, 155, 165, 166, 169, 172, 177, 180, 181, 186, 189, 192, 196, 206, 211, 253, 285, 318, 319, 452, 456, 462, 470, 562, 563, 631, 635, 655, 660, 671, 671, 715, 716, 901, 910, 1044, 1046, 1171, 1180], "ζ = 1/2": [40, 40, 56, 56, 86, 86, 89, 89, 100, 100, 102, 102, 126, 126, 131, 131, 143, 143, 145, 145, 151, 151, 165, 165, 167, 167, 170, 170, 184, 184, 187, 187, 195, 195, 203, 203, 272, 272, 318, 318, 455, 455, 465, 465, 562, 562, 633, 633, 657, 657, 671, 671, 715, 715, 905, 905, 1044, 1044, 1175, 1175]}}, "density_of_states": {"bin_width_cm-1": 100, "percent_of_modes": [15, 40, 8, 3, 7, 3, 10, 3, 1, 2, 3, 3]}, "mean_frequency_cm-1": 344, "mean_frequency_by_element_cm-1": {"K": 134, "Be": 716, "O": 368}, "debye_temperature_of_the_mean_frequency_K": 660, "widest_gap_cm-1": 160, "branch_groups": [{"branches": 38, "range_cm-1": [0, 289], "kinetic_energy_percent": {"K": 63, "O": 33}}, {"branches": 2, "range_cm-1": [317, 336], "kinetic_energy_percent": {"O": 87}}, {"branches": 4, "range_cm-1": [449, 474], "kinetic_energy_percent": {"O": 84, "Be": 16}}, {"branches": 2, "range_cm-1": [562, 565], "kinetic_energy_percent": {"Be": 92}}, {"branches": 2, "range_cm-1": [630, 639], "kinetic_energy_percent": {"O": 95}}, {"branches": 2, "range_cm-1": [649, 663], "kinetic_energy_percent": {"Be": 78, "O": 21}}, {"branches": 2, "range_cm-1": [670, 671], "kinetic_energy_percent": {"Be": 78, "O": 22}}, {"branches": 2, "range_cm-1": [715, 718], "kinetic_energy_percent": {"O": 97}}, {"branches": 2, "range_cm-1": [878, 924], "kinetic_energy_percent": {"Be": 73, "O": 27}}, {"branches": 2, "range_cm-1": [1040, 1123], "kinetic_energy_percent": {"Be": 74, "O": 26}}, {"branches": 2, "range_cm-1": [1169, 1184], "kinetic_energy_percent": {"Be": 82, "O": 18}}], "zero_point_energy_meV_per_atom": 64.0, "vibrational_free_energy_meV_per_atom": {"50 K": 64, "100 K": 61, "200 K": 47, "298 K": 24, "600 K": -81, "1000 K": -274}, "vibrational_entropy_J_per_K_mol_atoms": {"50 K": 2.6, "100 K": 8.5, "200 K": 18.2, "298 K": 25.4, "600 K": 40.3, "1000 K": 52.3}, "isochoric_heat_capacity_J_per_K_mol_atoms": {"50 K": 5.4, "100 K": 11.5, "200 K": 16.6, "298 K": 19.3, "600 K": 22.8, "1000 K": 24.1}, "isochoric_specific_heat_at_298_K_J_per_g_K": 0.81, "mean_on_site_force_constant_N_per_m": {"K": 48, "Be": 324, "O": 195}, "rms_displacement_along_one_axis_at_298_K_Å": {"K": 0.141, "Be": 0.117, "O": 0.143}, "rms_displacement_along_one_axis_at_0_K_Å": {"K": 0.062, "Be": 0.065, "O": 0.072}, "rms_displacement_by_axis_at_298_K_Å": {"K": {"a": 0.141, "b": 0.142, "c": 0.138}, "Be": {"a": 0.12, "b": 0.119, "c": 0.112}, "O": {"a": 0.125, "b": 0.148, "c": 0.142}}}, "structure": {"cell": {"a": 7.078, "b": 5.706, "c": 10.61, "beta": 132.14}, "sites": [["K", "4e", 0.1607, 0.0624, 0.2573], ["K", "4e", 0.2504, 0.6603, 0.1107], ["Be", "4e", 0.3998, 0.084, 0.0243], ["O", "4e", 0.2499, 0.2029, 0.058], ["O", "4e", 0.3265, 0.6392, 0.4088]], "relaxed_in": "r²SCAN", "starting_structure": "a calculated one from the Materials Project"}, "ground_state": {"method": "r²SCAN", "program": "dft", "energy_above_hull_meV_per_atom": 1, "magnetic_order": "none"}, "notes_on_the_results": {"notes": ["The optical frequencies at Γ are without the shift of the longitudinal modes, which takes none above the highest.", "The zone's boundary is listed only where a wave doubles the cell. The softest mode there has 64% of its kinetic energy on K and 30% on O.", "The remaining notes are on the crystal's structure and ground state.", "Learned potentials relaxed some other structures of this formula and put them higher, and DFT didn't calculate them, so one may still be lower."]}, "run_times": {"this_property": ["r²SCAN single point, 33 runs (20 atoms, 32 k-points): 13 to 20 s each on 4 vCPUs (AMD EPYC), summing to 9.7 min.", "r²SCAN single point, 105 runs (40 atoms, 16 k-points): 10 to 24 s each on 16 vCPUs, summing to 22 min.", "r²SCAN DFPT permittivity and Born charges with their ground state (20 atoms, 36 k-points, further k-points of its own for the field's response): 18 s on 16 vCPUs (AMD EPYC).", "phonopy, phonon spectrum and thermal properties from given force constants (20 atoms): 13 s on 4 vCPUs (Intel Xeon).", "phonopy, phonon density of states from given force constants (20 atoms): 5 s on 4 vCPUs (Intel Xeon).", "phonopy, phonon dispersion from given force constants (20 atoms): 2 s on 4 vCPUs (Intel Xeon).", "Together these used 6.6 vCPU-hours."]}}